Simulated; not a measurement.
{"material": "amorphous SiO₂/largely crystalline HfO₂ with an oxide layer of 75% V and 25% Ca", "family": "dipole layers between amorphous silica and largely crystalline hafnia", "design": {"dopant": "Ca", "codopant": "V", "share": 75}, "added_cations_1e14_per_cm2": {"Ca": 1.81, "V": 5.44}, "method": "Learned potentials made this structure. NEP89 quenched the two films, and PET-MAD relaxed them, and then, with every mass set to 25 u, melted the middle of the stack at 5000 K, held it at 3200 K for 4.5 ps, cooled it to 1400 K in 9 ps and then to 100 K, and relaxed it. r²SCAN at 500 eV (PAW, Γ point, dipole correction) then relaxed it for up to 12 steps, towards 0.12 eV/Å. Atoms tagged 0 stayed where the potentials put them, and those tagged 2 moved as one body. The undoped stacks' and crystalline oxides' values were calculated beforehand in the DFT code, with the same PAW files. A threshold shift is the vacuum step of a blank, which is the same stack with a layer of HfO₂, less this stack's.", "check_against_measurements": "This method missed its check: for six elements, differences between mean shifts were 0.32 V off, where 0.25 was allowed and predicting no change gives 0.44. That supports a large change's direction, and not its size. The other quantities are unchecked. No measured shift was compared for Ca. No measured shift was compared for V.", "limits": "There is no silicon channel, gate metal or fixed charge, and the layer was put at the interface by hand. The potentials have no explicit long-range electrostatics. PET-MAD's energies favour large dipoles more than r²SCAN's do, so it probably exaggerates differences between layers. The slab's free faces can set its gap. The melt's height is fixed by an assumed volume for each oxide, which the added thickness mostly repeats.", "note": "This is one small glass. Its step scatters from glass to glass by 0.6 to 1.2 V, depending on the layer, so only the mean of many is a prediction. A state's shares are as the DFT code divides it among the atoms, and another division would give other shares.", "zero_of_the_shifts": "The blank only adds HfO₂ to HfO₂, which should shift nothing, yet its vacuum step lies 0.26 ± 0.05 V from that of the stack with no layer, for an unknown cause. So the zero of these shifts is unsure by about that much, and those from the blank were mostly more negative than the measured ones.", "threshold_shift_of_all_cells_V": {"mean": -0.392, "standard_error": 0.072, "cells": 125, "mean_from_the_stack_with_no_layer": -0.116}, "r2SCAN": {"vacuum_step_hafnia_less_silica_eV": -0.692, "slab_gap_eV": 1.895, "highest_filled_state_shares": {"O": 0.93, "Si": 0.0, "Hf": 0.07, "Ca": 0.0, "V": 0.01}, "lowest_empty_state_shares": {"O": 0.24, "Si": 0.0, "Hf": 0.03, "Ca": 0.0, "V": 0.73}, "threshold_shift_V": -1.138, "largest_force_left_eV_per_angstrom": 0.051, "dopants": {"Ca": {"effective_coordination_number": 5.33, "oxygen_bond_angstrom": 2.397, "share_of_its_oxygens_on_Si": 0.55, "share_of_its_oxygens_on_Hf": 0.55}, "V": {"effective_coordination_number": 4.02, "oxygen_bond_angstrom": 1.731, "share_of_its_oxygens_on_Si": 0.05, "share_of_its_oxygens_on_Hf": 0.68}}, "Si_O_Si_bridges": 43, "oxygens_on_one_Si": 11, "O_O_bonds": 0}, "structure_from_the_learned_potentials": {"cell_angstrom": [10.5, 10.5, 30.0], "elements": "O O Si O O Si O O O O Si Si O Si O O Si Si Si O Si O O O Si Si O O O O Si Si O O O O Si O O O O O Si O Si Si O Si O O O O Si O O O O O O O O Si O Si Si Si O O Si O O O O O Hf O O O O O O Hf Hf Hf Hf O Hf Hf O O O O O O O Hf O Hf O O O O O O Hf O Hf Hf O O Hf O Hf O O O O O Hf Hf Hf O O Hf O O O Hf O O O Hf Hf O O Hf O O O O Hf Hf O O Ca O V V O O O O O O Ca O O V V O V O O O V O O O O", "tags": "1001110011011110011100101001010001101000000101000011000101100111111101012112212121111221111122222121122112221122212211111111222211122122121122221111111111111111111111111", "positions_angstrom": [[8.258, 0.068, 12.652], [4.109, 6.675, 7.566], [1.584, 4.051, 8.09], [3.085, 7.69, 10.054], [7.828, 5.732, 10.954], [1.221, 5.495, 10.724], [2.352, 7.379, 5.813], [8.678, 5.124, 7.707], [4.569, 2.294, 9.81], [8.809, 3.555, 9.806], [1.629, 8.667, 6.534], [8.83, 4.439, 11.165], [1.055, 0.941, 18.946], [1.559, 8.159, 9.71], [4.311, 10.291, 10.597], [1.655, 8.47, 8.16], [7.398, 9.168, 8.623], [4.231, 0.677, 17.235], [7.074, 10.368, 11.555], [3.7, 8.199, 12.444], [3.836, 0.393, 6.392], [2.869, 3.189, 7.622], [8.506, 9.771, 15.109], [0.127, 3.354, 7.926], [3.628, 6.98, 11.409], [7.943, 5.652, 6.343], [7.91, 9.407, 5.523], [9.35, 8.16, 18.907], [6.96, 10.434, 7.703], [0.648, 6.852, 10.049], [5.672, 6.67, 7.986], [6.789, 10.482, 6.082], [5.194, 10.15, 5.842], [2.169, 1.112, 9.835], [5.924, 9.474, 12.278], [5.534, 3.272, 6.748], [8.316, 0.651, 14.198], [0.074, 8.82, 6.046], [6.182, 8.06, 8.682], [6.534, 6.389, 6.655], [7.602, 4.289, 5.47], [2.514, 9.981, 6.14], [3.943, 3.288, 6.392], [2.524, 0.052, 12.246], [9.007, 8.393, 6.249], [4.213, 9.752, 12.212], [3.984, 0.674, 7.997], [2.973, 6.073, 6.56], [8.116, 2.613, 7.373], [3.692, 1.853, 5.638], [0.94, 9.421, 10.529], [1.762, 4.402, 9.674], [9.042, 3.619, 8.221], [3.614, 4.779, 5.738], [7.008, 1.477, 5.437], [5.108, 6.324, 11.26], [8.846, 6.849, 5.696], [2.466, 5.846, 11.737], [0.384, 1.426, 11.74], [8.65, 8.45, 7.847], [5.913, 5.393, 8.954], [3.752, 0.921, 9.549], [6.492, 1.371, 11.341], [1.417, 0.388, 11.081], [5.433, 2.539, 11.13], [6.251, 5.427, 10.548], [8.631, 3.474, 12.432], [6.201, 3.92, 11.07], [7.038, 2.917, 6.207], [7.623, 9.714, 10.148], [1.665, 5.462, 7.312], [4.297, 2.802, 12.287], [0.468, 5.905, 24.556], [4.192, 4.189, 19.13], [2.643, 4.306, 20.453], [8.108, 7.646, 22.547], [5.388, 0.651, 22.742], [1.371, 2.62, 20.58], [8.152, 2.394, 24.502], [3.701, 0.483, 18.779], [0.462, 2.405, 24.561], [2.443, 0.527, 14.337], [2.59, 7.55, 20.395], [8.002, 7.587, 20.407], [5.371, 5.894, 19.115], [0.461, 9.408, 24.563], [6.86, 4.146, 24.129], [5.316, 9.232, 19.189], [6.717, 9.24, 20.729], [1.423, 7.149, 18.547], [3.886, 9.44, 20.828], [4.103, 5.963, 20.881], [8.108, 4.144, 22.544], [8.152, 9.391, 24.508], [5.387, 4.151, 22.739], [1.61, 7.656, 24.134], [0.138, 0.653, 22.745], [7.745, 0.533, 20.531], [2.858, 7.662, 22.547], [3.961, 2.259, 20.83], [10.179, 5.559, 17.028], [8.108, 0.643, 22.549], [5.387, 7.654, 22.741], [6.882, 2.503, 20.731], [2.549, 0.664, 20.394], [0.135, 7.656, 22.747], [4.272, 2.401, 23.028], [6.858, 7.646, 24.132], [6.587, 7.634, 18.798], [9.247, 9.448, 20.938], [1.608, 0.656, 24.137], [8.157, 5.89, 24.502], [9.523, 2.4, 23.031], [9.674, 3.448, 18.82], [5.711, 2.399, 24.556], [2.904, 9.407, 24.507], [5.07, 2.068, 17.316], [9.306, 2.284, 20.962], [10.183, 8.902, 15.601], [10.393, 2.832, 13.108], [8.07, 4.21, 20.339], [9.658, 1.559, 14.373], [2.438, 6.207, 16.227], [5.422, 2.539, 19.319], [2.859, 4.154, 22.543], [2.909, 5.906, 24.497], [2.906, 2.409, 24.505], [9.525, 5.9, 23.03], [4.036, 7.56, 18.934], [3.925, 5.072, 14.153], [1.582, 5.905, 20.782], [9.521, 9.403, 23.034], [6.857, 0.646, 24.134], [6.258, 0.616, 19.182], [5.715, 5.899, 24.553], [4.276, 5.902, 23.025], [6.774, 5.82, 20.558], [0.137, 4.15, 22.745], [9.209, 5.882, 20.859], [3.01, 0.702, 16.196], [1.613, 4.153, 24.132], [4.271, 9.403, 23.032], [5.71, 9.399, 24.56], [2.858, 0.66, 22.55], [6.51, 3.209, 16.021], [0.09, 4.429, 14.42], [9.595, 5.429, 15.372], [3.623, 3.395, 13.767], [4.479, 2.629, 14.866], [5.116, 5.494, 16.83], [1.065, 9.663, 14.533], [4.714, 7.555, 15.178], [8.069, 4.835, 15.392], [9.211, 0.594, 19.07], [5.97, 9.53, 15.003], [6.74, 4.08, 18.697], [4.241, 10.361, 13.792], [10.305, 9.554, 19.118], [1.339, 5.83, 17.58], [6.99, 1.307, 14.774], [10.41, 2.163, 19.584], [1.309, 9.29, 20.146], [9.737, 7.103, 14.888], [2.017, 2.551, 13.828], [4.112, 6.125, 15.643], [1.772, 4.5, 18.452], [10.442, 4.822, 11.502], [5.154, 9.841, 17.093], [0.226, 9.497, 17.407]]}, "structure_after_r2SCAN": {"cell_angstrom": [10.5, 10.5, 30.0], "elements": "O O Si O O Si O O O O Si Si O Si O O Si Si Si O Si O O O Si Si O O O O Si Si O O O O Si O O O O O Si O Si Si O Si O O O O Si O O O O O O O O Si O Si Si Si O O Si O O O O O Hf O O O O O O Hf Hf Hf Hf O Hf Hf O O O O O O O Hf O Hf O O O O O O Hf O Hf Hf O O Hf O Hf O O O O O Hf Hf Hf O O Hf O O O Hf O O O Hf Hf O O Hf O O O O Hf Hf O O Ca O V V O O O O O O Ca O O V V O V O O O V O O O O", "tags": "1001110011011110011100101001010001101000000101000011000101100111111101012112212121111221111122222121122112221122212211111111222211122122121122221111111111111111111111111", "positions_angstrom": [[8.24, -0.1, 12.68], [4.109, 6.675, 7.566], [1.584, 4.051, 8.09], [3.064, 7.6, 10.044], [7.784, 5.621, 11.006], [1.188, 5.433, 10.729], [2.352, 7.379, 5.813], [8.678, 5.124, 7.707], [4.499, 2.216, 9.896], [8.792, 3.518, 9.797], [1.629, 8.667, 6.534], [8.828, 4.354, 11.187], [0.979, 0.128, 19.062], [1.543, 8.074, 9.692], [4.29, 10.195, 10.59], [1.655, 8.47, 8.16], [7.398, 9.168, 8.623], [4.195, 0.005, 17.315], [7.076, 10.273, 11.556], [3.692, 8.084, 12.446], [3.836, 0.393, 6.392], [2.869, 3.189, 7.622], [8.474, 9.446, 15.099], [0.127, 3.354, 7.926], [3.598, 6.884, 11.4], [7.943, 5.652, 6.343], [7.91, 9.407, 5.523], [9.347, 7.383, 19.022], [6.96, 10.434, 7.703], [0.629, 6.766, 9.994], [5.672, 6.67, 7.986], [6.789, 10.482, 6.082], [5.194, 10.15, 5.842], [2.138, 0.989, 9.852], [5.904, 9.383, 12.247], [5.534, 3.272, 6.748], [8.258, 0.362, 14.263], [0.074, 8.82, 6.046], [6.182, 8.06, 8.682], [6.534, 6.389, 6.655], [7.602, 4.289, 5.47], [2.514, 9.981, 6.14], [3.943, 3.288, 6.392], [2.515, -0.092, 12.268], [9.007, 8.393, 6.249], [4.196, 9.64, 12.208], [3.984, 0.674, 7.997], [2.973, 6.073, 6.56], [8.116, 2.613, 7.373], [3.692, 1.853, 5.638], [0.916, 9.297, 10.553], [1.761, 4.355, 9.678], [9.042, 3.619, 8.221], [3.614, 4.779, 5.738], [7.008, 1.477, 5.437], [5.076, 6.238, 11.262], [8.846, 6.849, 5.696], [2.422, 5.784, 11.749], [0.347, 1.256, 11.761], [8.65, 8.45, 7.847], [5.913, 5.393, 8.954], [3.724, 0.839, 9.564], [6.545, 1.284, 11.3], [1.405, 0.252, 11.102], [5.426, 2.414, 11.183], [6.219, 5.337, 10.558], [8.64, 3.332, 12.414], [6.106, 3.837, 11.086], [7.038, 2.917, 6.207], [7.656, 9.657, 10.15], [1.665, 5.462, 7.312], [4.397, 2.481, 12.455], [0.423, 5.155, 24.63], [4.159, 3.46, 19.189], [2.599, 3.578, 20.512], [8.063, 6.896, 22.621], [5.343, -0.099, 22.816], [1.329, 1.903, 20.592], [8.108, 1.645, 24.576], [3.634, -0.238, 18.836], [0.418, 1.655, 24.635], [2.393, 0.194, 14.404], [2.554, 6.812, 20.484], [7.958, 6.836, 20.472], [5.321, 5.177, 19.18], [0.416, 8.658, 24.636], [6.816, 3.396, 24.203], [5.279, 8.503, 19.248], [6.676, 8.494, 20.792], [1.376, 6.488, 18.672], [3.849, 8.711, 20.89], [4.055, 5.229, 20.945], [8.063, 3.394, 22.618], [8.108, 8.641, 24.582], [5.342, 3.401, 22.813], [1.565, 6.906, 24.207], [0.093, -0.097, 22.819], [7.694, -0.204, 20.609], [2.813, 6.912, 22.62], [3.916, 1.514, 20.905], [10.136, 4.971, 17.097], [8.063, -0.107, 22.623], [5.342, 6.904, 22.815], [6.847, 1.781, 20.805], [2.509, -0.087, 20.472], [0.091, 6.906, 22.82], [4.227, 1.652, 23.102], [6.814, 6.896, 24.206], [6.555, 6.901, 18.864], [9.211, 8.734, 21.0], [1.563, -0.094, 24.21], [8.113, 5.14, 24.576], [9.479, 1.65, 23.104], [9.654, 2.681, 18.836], [5.666, 1.649, 24.63], [2.859, 8.657, 24.58], [5.065, 1.37, 17.413], [9.278, 1.553, 21.028], [10.122, 8.521, 15.601], [10.307, 2.573, 13.177], [8.034, 3.478, 20.405], [9.569, 1.318, 14.443], [2.422, 5.732, 16.323], [5.38, 1.81, 19.416], [2.814, 3.404, 22.617], [2.864, 5.156, 24.571], [2.861, 1.659, 24.579], [9.481, 5.15, 23.104], [3.997, 6.835, 19.002], [3.843, 4.727, 14.191], [1.537, 5.165, 20.853], [9.477, 8.653, 23.108], [6.812, -0.104, 24.207], [6.197, -0.114, 19.281], [5.67, 5.15, 24.627], [4.231, 5.153, 23.098], [6.729, 5.072, 20.614], [0.093, 3.401, 22.819], [9.164, 5.124, 20.926], [2.998, 0.133, 16.253], [1.568, 3.403, 24.205], [4.226, 8.653, 23.106], [5.666, 8.649, 24.634], [2.814, -0.09, 22.624], [6.451, 2.758, 16.263], [0.076, 4.154, 14.452], [9.508, 5.018, 15.466], [3.591, 3.038, 13.888], [4.374, 2.335, 15.081], [5.082, 4.915, 16.88], [1.006, 9.333, 14.546], [4.714, 7.088, 15.283], [8.007, 4.365, 15.455], [9.136, -0.142, 19.137], [5.916, 9.144, 14.99], [6.716, 3.347, 18.734], [4.22, 10.14, 13.829], [10.254, 8.813, 19.24], [1.309, 5.225, 17.645], [6.911, 0.948, 14.86], [10.358, 1.411, 19.642], [1.259, 8.541, 20.272], [9.576, 6.709, 15.036], [1.972, 2.227, 13.912], [4.083, 5.667, 15.742], [1.766, 3.883, 18.48], [10.408, 4.788, 11.5], [5.119, 9.177, 17.137], [0.077, 8.812, 17.468]]}, "run_times": ["melt and quench of 2 cells with the learned potential PET-MAD, 64 runs (169 atoms): 3,159 to 12,857 s each on 4 vCPUs (AMD EPYC, Intel Xeon).", "r²SCAN relaxation, 128 runs (169 atoms): 112 to 1,063 s each on 16 vCPUs (AMD EPYC, Intel Xeon).", "HSE06 single point, 4 runs (169 atoms): 953 to 1,256 s each on 16 vCPUs (AMD EPYC, Intel Xeon)."]}